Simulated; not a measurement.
{"formula": "Sc4Ir2Ga", "space_group": "R-3m", "property": "optical response and colour of a metal", "method": {"name": "r²SCAN", "program": "dft", "known_error": "In our tests on 21 metals, its reflectance near 633 nm missed the measured one by 4 percentage points in the median, but by 19 to 28 in copper, TiN and AuAl₂, and in an earlier test by 38 in VN."}, "notes": ["The spectrum is that of independent particles, without local fields or spin–orbit coupling. The free electrons' damping isn't calculated, but taken as 0.1 eV. The transitions between bands are smeared by 0.1 eV, and their lifetimes, which would smooth peaks and dips, are left out.", "A reflectance is a flat surface's at normal incidence, and the colour is that of its mirror reflection in daylight. They and ε are means over polarisations. The film is free-standing and has that mean ε, and the sunlight is AM1.5G. The sphere is far smaller than the wavelength, and a value for a range is a mean over photon energy. The dip is the lowest clear local minimum from 390 to 750 nm, and its place is only rough.", "The lowest plasmon is taken as the first energy at which ε₁ rises through zero with an ε₂ under 2, or under 5 if that zero is sharp. The strongest peak of energy loss can lie far higher. Over 8 eV ε₁ often grazes zero, so the plasmon can be many eV wide, and another zero could have counted. Its energy hasn't been tested against measurement."], "structure": {"cell": {"a": 4.589, "c": 21.971}, "sites": [["Sc", "6c", 0, 0, 0.1303], ["Sc", "6c", 0, 0, 0.3825], ["Ir", "6c", 0, 0, 0.2534], ["Ga", "3a", 0, 0, 0]], "relaxed_in": "r²SCAN", "starting_structure": "a calculated one from the Alexandria database"}, "values": {"unscreened_plasma_energy_of_free_electrons_eV": 2.97, "least_unscreened_plasma_energy_over_polarisations_eV": 2.86, "polarisation_of_plasmon_and_onset": "none, as they are those of the mean ε", "lowest_plasmon_eV": 13.49, "interband_onset_eV": null, "reflectance_percent": {"450 nm": 39, "550 nm": 45, "633 nm": 46, "650 nm": 46}, "permittivity_at_633_nm": {"ε1": 3.0, "ε2": 15}, "dip_in_reflectance": {"wavelength_nm": 420, "reflectance_percent": 38}, "interband_ε2": {"0.5 eV": 41, "0.75 eV": 39, "1 eV": 28, "1.25 eV": 26, "1.5 eV": 21, "2 eV": 15, "3 eV": 12, "5 eV": 12}, "colour_CIELAB": {"L*": 72, "a*": 0, "b*": 6, "C*": 6}, "sunlight_absorbed_by_an_opaque_piece_percent": 50, "daylight_through_a_10_nm_film_percent": 32, "width_of_hyperbolic_range_eV": 0.0, "absorption_of_a_small_sphere_in_water_um2_per_um3": {"400 to 700 nm": 15, "700 to 1350 nm": 6.1}, "mean_interband_ε2_from_800_to_2500_nm": 31}, "ground_state": {"method": "r²SCAN", "program": "dft", "energy_above_hull_meV_per_atom": 21, "magnetic_order": "none"}, "notes_on_the_results": {"notes": ["The free electrons' plasma energy is 2.97 eV (2.9 across c and 3.2 along c). The mean ε₁ first rises through zero at 0.49 eV, but with an ε₂ of 48 that is too damped to count as a plasmon. The lowest zero that is sharp, or has little loss, is the plasmon at 13.49 eV.", "Up to 8 eV, the mean ε₂ of the transitions between bands has a local peak of 15 at 4.4 eV. It is already over 1 at 0.3 eV, the lowest energy that is looked at, so no onset is given. A clear window, in which it stays under 1 just above the plasmon, is looked for only where the plasmon lies under 5 eV.", "At 633 nm, depending on the polarisation, it reflects 47% across c and 44% along c, a contrast of 3 points.", "The absorption of a small sphere of it in water has no strong, clear peak between 0.5 and 5 eV, but rises to 45 μm² per μm³ by 5 eV. The sphere's plasmon needs ε₁ near −3.5 and a small ε₂.", "From 0.78 eV to 1.51 eV, ε₁ is negative for one polarisation and positive for another, and that is the widest of several such stretches. But to count as hyperbolic it has to be larger in size than ε₂ in both, and no such range is 0.05 eV wide. Within that stretch it comes nearest at 1.31 eV, where ε is 5.2 + 26i across c and −4.9 + 24i along c."]}, "run_times": {"this_property": ["r²SCAN single point with independent-particle optics (7 atoms, 500 k-points, 117 bands, k·p interpolation between the k-points): 57 s on 4 vCPUs (AMD EPYC)."]}}